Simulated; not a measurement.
{"material": "Pm-3m AuZn(111) on P-31m Ta₂N(0001)", "family": "joints between two conductors", "design": {"substrate": "Ta2N", "film": "AuZn", "fit": 1}, "method": "One abrupt interface between two stoichiometric slabs in vacuum, at 0 K, with the film strained to the substrate. Indices are on the axes of each space group's standard setting. Each crystal was relaxed beforehand in r²SCAN+rVV10 in VASP. The learned potential PET-MAD ranked its faces and endings, and with D3 chose the arrangement, and but for magnetic metals and some other magnets set the film's thinning and inner displacements and each slab's far face, which DFT holds as they are. r²SCAN+rVV10 in our DFT code (PAW, 480 eV, dipole correction) relaxed up to 6 Å on each side of the interface, and the same atoms of each slab alone, for up to three pairs of endings. The values are those of the pair with the highest work of separation less the cost of its two cuts, which is the potential's less what the bare slabs gain in DFT.", "check_against_measurements": {"summary": "The works were compared with published values for 30 pairs. The 6 pairs of solid elements, whose values rest on estimated surface energies, were 0.27 J/m² off (root mean square), but the 24 of a metal on a carbide, nitride or boride, mostly measured as liquid drops and then raised by 28% (the median by which the solid metals' calculated surface energies exceed their liquids' measured surface tensions), were 1.3 J/m² too high on average, and their differences hardly beat predicting none (1.15 against 1.26 J/m²). The work functions of 41 faces, nearly all of elements, were 0.31 eV off, and 0.11 eV too low on average. Works between other compounds, and the distance, are unchecked. About a fifth of the library was added after this comparison: most of its magnets, ordered alloys and semimetals, every crystal of over 24 atoms, and those with Pr, Nd or a noble gas.", "properties": {"work of separation": {"bar": "missed, with an error in a change of 1.18 J/m², against a bar of 0.45 and 1.44 for predicting no change", "least_change_taken_as_resolved": "1.45 J/m²"}, "contact potential": {"bar": "missed, with an error in a change of 0.41 eV, against a bar of 0.30 and 0.82 for predicting no change", "least_change_taken_as_resolved": "0.45 eV"}}}, "warnings": ["Nothing tests how far the two crystals would react in time, or whether this interface could be grown. Other faces, endings or oxygen contents can give very different values."], "caution": "Some of these results are doubtful; see the notes after them.", "substrate": {"formula": "Ta2N", "space_group": "P-31m", "lattice_lengths_A": [5.279, 5.279, 4.923], "face": "(0001)", "cells_in_the_ending": 1, "outer_planes_before_relaxing": "Ta₃, N at 1.2 Å, Ta₃ at 2.4 Å", "on_the_relaxed_bare_face": "each element's outermost atom lies at a depth of 0.0 Å for Ta and 1.1 Å for N", "bare_work_function_eV": 4.92}, "film": {"formula": "AuZn", "space_group": "Pm-3m", "lattice_lengths_A": [3.14, 3.14, 3.14], "face": "(111)", "cells_in_the_ending": 1, "outer_planes_before_relaxing": "Zn, Au at 0.9 Å, Zn at 1.8 Å, Au at 2.7 Å", "on_the_relaxed_bare_face": "each element's outermost atom lies at a depth of 0.0 Å for Zn and 0.1 Å for Au", "note": "The lattice lengths are the unstrained crystal's, and the bare levels the strained film's.", "bare_work_function_eV": 4.59}, "fit": "4 cells of AuZn(111) on 3 of Ta₂N(0001), with [1-10] along [1-100], in 72.4 Å² and 137 atoms; the film is strained by +3.0% and +3.0% in the plane and −1.7% along its normal", "values": {"work_of_separation_J_per_m2": 3.61, "shortest_distance_across_A": 2.68, "contact_potential_eV": -0.33}, "standard_errors": {"work_of_separation_J_per_m2": 0.01, "contact_potential_eV": 0.08}, "definitions": {"work_of_separation_J_per_m2": "The energy to part the interface into two relaxed slabs, with the film still strained.", "shortest_distance_across_A": "The shortest distance between an atom of the substrate and one of the film.", "contact_potential_eV": "The film's work function less the substrate's, on the bare faces that join.", "standard_errors": "Rough allowances for tied endings, a field in a slab, charge in r²SCAN's bands or a semimetal's gap on the k-mesh. They aren't statistical, and leave out the method's own error."}, "search": ["the learned potential PET-MAD, with D3's dispersion, relaxed 96 placings of 6 pairs of endings, and has a work of separation of 3.99 J/m² for this one", "Ta₂N ends, before relaxing and in one cell of its face, in Ta₃, N at 1.2 Å, Ta₃ at 2.4 Å", "AuZn ends, before relaxing and in one cell of its face, in Zn, Au at 0.9 Å, Zn at 1.8 Å, Au at 2.7 Å"], "other_endings": ["in the same DFT with AuZn ending in Au, Zn at 0.9 Å, Au at 1.8 Å, Zn at 2.7 Å, which ranks 0.17 J/m² behind: contact potential −0.17 eV and work of separation 3.60 J/m², with a bare work function of 4.75 eV for AuZn and Au–Ta nearest across (its joined cell's furthest atom, of Au, moved 1.75 Å; less sure, for a rearranged joined cell and the start of a reaction or of mixing)", "in the same DFT with Ta₂N ending in N, Ta₃ at 1.2 Å, N at 2.5 Å (the cut goes through a plane of N₂, and leaves it partly filled, with N) and AuZn ending in Au, Zn at 0.9 Å, Au at 1.8 Å, Zn at 2.7 Å, which ranks 0.85 J/m² behind: contact potential −0.09 eV and work of separation 2.68 J/m², with a bare work function of 4.84 eV for Ta₂N, a bare work function of 4.75 eV for AuZn and Zn–N nearest across (its joined cell's furthest atom, of Au, moved 1.72 Å; less sure, for a rearranged joined cell and a slab that may have changed form)", "another pair of endings ties with the first, in this ranking or in the potential's alone, so its values could have come first"], "bonding": "shortest distance across 2.68 Å (Zn–Ta, the film's atom first); contacts within 1.17 times their covalent radii and 0.7 Å of both atoms' shortest: Zn–Ta 22.1 per nm² at 2.68–3.38 Å, Au–Ta 15.2 per nm² at 2.75–3.22 Å", "structure": {"cell_A": [[0.0, 9.144, 0.0], [-7.919, -4.572, 0.0], [0.0, 0.0, 40.32]], "symbols": "N N Ta Ta Ta N Ta Ta Ta N N Ta Ta Ta N Ta Ta Ta N N Ta Ta Ta N Ta Ta Ta N N Ta Ta Ta N Ta Ta Ta N N Ta Ta Ta N Ta Ta Ta N N Ta Ta Ta N Ta Ta Ta N N Ta Ta Ta N Ta Ta Ta N N Ta Ta Ta N Ta Ta Ta N N Ta Ta Ta N Ta Ta Ta Au Zn Au Zn Au Zn Au Zn Au Zn Au Zn Au Zn Au Zn Au Zn Au Zn Au Zn Au Zn Au Zn Au Zn Au Zn Au Zn Au Zn Au Zn Au Zn Au Zn Au Zn Au Zn Au Zn Au Zn Au Zn Au Zn Au Zn Au Zn", "substrate_atoms": 81, "positions_from_the_learned_potential_A": [[-2.64, 1.53, 7.14], [-5.28, 3.05, 7.14], [-6.12, 4.57, 8.09], [-6.18, 1.56, 8.09], [-3.54, 3.02, 8.09], [-5.28, 0.0, 9.32], [-4.4, 4.57, 10.5], [-7.04, 3.04, 10.5], [-4.4, 1.53, 10.5], [-2.64, 1.53, 11.74], [-5.28, 3.05, 11.74], [-6.16, 4.57, 12.99], [-6.16, 1.52, 12.99], [-3.52, 3.05, 12.99], [-5.28, 0.0, 14.21], [-4.41, 4.57, 15.4], [-7.05, 3.04, 15.42], [-4.4, 1.52, 15.42], [-2.64, 1.54, 16.67], [-5.29, 3.03, 16.65], [-6.18, 4.57, 17.85], [-6.16, 1.51, 17.93], [-3.55, 3.07, 17.94], [-5.29, 0.01, 19.13], [-4.34, 4.82, 20.44], [-6.72, 3.04, 20.25], [-4.24, 1.51, 20.25], [-5.28, -3.05, 7.14], [-7.92, -1.53, 7.14], [-0.84, 4.57, 8.09], [-0.9, 1.56, 8.09], [-6.18, -1.55, 8.09], [-7.92, -4.57, 9.32], [-7.04, -0.0, 10.5], [-1.76, 3.04, 10.5], [-7.04, -3.05, 10.5], [-5.28, -3.05, 11.74], [-0.0, 3.05, 11.74], [-0.88, 4.57, 12.99], [-0.88, 1.52, 12.99], [-6.16, -1.52, 12.99], [0.0, 0.0, 14.21], [-7.05, -0.01, 15.42], [-1.77, 3.05, 15.42], [-7.05, -3.05, 15.43], [-5.27, -3.03, 16.66], [-0.01, 3.04, 16.67], [-0.9, 4.56, 17.91], [-0.9, 1.5, 17.92], [-6.16, -1.5, 17.91], [-7.87, 4.55, 19.13], [-7.05, -0.04, 20.46], [-1.8, 2.95, 20.32], [-6.93, -2.95, 20.19], [-7.92, 1.53, 7.14], [-2.64, 7.62, 7.14], [-3.48, 0.0, 8.09], [-3.54, 6.13, 8.09], [-0.9, 7.59, 8.09], [-2.64, 4.58, 9.32], [-1.76, -0.0, 10.5], [-4.4, -1.53, 10.5], [-1.76, 6.1, 10.5], [-7.92, 1.53, 11.74], [-2.64, -1.52, 11.74], [-3.52, 0.0, 12.99], [-3.52, 6.1, 12.99], [-0.88, 7.62, 12.99], [-2.64, 4.57, 14.21], [-1.76, -0.0, 15.41], [-4.4, -1.53, 15.41], [-1.76, 6.09, 15.43], [-0.01, 6.1, 16.68], [-2.63, 7.61, 16.66], [-3.54, -0.0, 17.85], [-3.52, 6.07, 17.9], [-0.9, 7.63, 17.95], [-2.62, 4.58, 19.14], [-1.58, -0.02, 20.5], [-4.21, -1.46, 20.26], [-1.63, 6.14, 20.27], [-6.61, -3.03, 33.18], [-5.29, 3.83, 32.76], [-0.01, 8.4, 31.93], [-6.63, -3.03, 30.68], [-5.31, 3.82, 29.96], [-0.03, 8.4, 29.14], [-6.61, -3.03, 28.15], [-5.29, 3.83, 27.26], [-7.91, 3.84, 26.42], [-6.75, -3.2, 25.17], [-5.44, 3.42, 24.77], [-0.78, -0.4, 23.77], [-6.52, 4.63, 22.51], [-4.27, 3.11, 22.48], [-6.61, 1.55, 33.18], [-5.29, -0.74, 32.76], [-0.01, 3.83, 31.93], [-6.63, 1.54, 30.68], [-5.31, -0.75, 29.96], [-0.03, 3.83, 29.14], [-6.61, 1.54, 28.15], [-5.29, -0.74, 27.26], [-0.04, 3.77, 26.49], [-6.51, 1.21, 25.45], [-5.09, -1.1, 24.7], [-7.64, -0.49, 23.82], [-5.59, 0.88, 22.69], [-5.79, -1.89, 22.37], [-2.65, -0.74, 33.18], [-1.33, 6.12, 32.76], [-3.97, 6.12, 31.93], [-2.67, -0.75, 30.68], [-1.35, 6.11, 29.96], [-3.98, 6.12, 29.14], [-2.65, -0.74, 28.15], [-1.33, 6.12, 27.26], [-3.99, 6.12, 26.49], [-2.65, -0.62, 25.5], [-1.24, 6.25, 24.74], [-4.22, 5.57, 23.75], [-2.81, 7.42, 22.58], [-0.03, 6.62, 22.45], [-2.65, 3.83, 33.18], [-1.33, 1.55, 32.76], [-3.97, 1.54, 31.93], [-2.67, 3.82, 30.68], [-1.35, 1.54, 29.96], [-3.98, 1.54, 29.14], [-2.65, 3.83, 28.15], [-1.33, 1.54, 27.26], [-3.96, 1.55, 26.42], [-2.8, 4.05, 25.41], [-1.52, 1.95, 24.73], [-2.91, 0.98, 22.67], [-1.98, 4.49, 22.58], [-0.44, 1.99, 22.41]], "relaxed_positions_A": [[-2.64, 1.53, 7.14], [-5.28, 3.05, 7.14], [-6.12, 4.57, 8.09], [-6.18, 1.56, 8.09], [-3.54, 3.02, 8.09], [-5.28, 0.0, 9.32], [-4.4, 4.57, 10.5], [-7.04, 3.04, 10.5], [-4.4, 1.53, 10.5], [-2.64, 1.53, 11.74], [-5.28, 3.05, 11.74], [-6.16, 4.57, 12.99], [-6.16, 1.52, 12.99], [-3.52, 3.05, 12.99], [-5.28, 0.0, 14.21], [-4.4, 4.56, 15.41], [-7.06, 3.05, 15.43], [-4.4, 1.53, 15.42], [-2.64, 1.54, 16.66], [-5.28, 3.04, 16.66], [-6.16, 4.57, 17.88], [-6.16, 1.51, 17.92], [-3.54, 3.06, 17.91], [-5.27, 0.01, 19.13], [-4.36, 4.75, 20.41], [-6.81, 3.0, 20.28], [-4.28, 1.56, 20.26], [-5.28, -3.05, 7.14], [-7.92, -1.53, 7.14], [-0.84, 4.57, 8.09], [-0.9, 1.56, 8.09], [-6.18, -1.55, 8.09], [-7.92, -4.57, 9.32], [-7.04, -0.0, 10.5], [-1.76, 3.04, 10.5], [-7.04, -3.05, 10.5], [-5.28, -3.05, 11.74], [-0.0, 3.05, 11.74], [-0.88, 4.57, 12.99], [-0.88, 1.52, 12.99], [-6.16, -1.52, 12.99], [0.0, 0.0, 14.21], [-7.04, -0.0, 15.42], [-1.76, 3.06, 15.42], [-7.04, -3.05, 15.42], [-5.28, -3.04, 16.65], [0.0, 3.05, 16.67], [-0.87, 4.57, 17.92], [-0.89, 1.51, 17.9], [-6.15, -1.5, 17.9], [-7.87, 4.56, 19.12], [-7.07, -0.05, 20.41], [-1.84, 2.93, 20.3], [-6.94, -2.94, 20.18], [-7.92, 1.53, 7.14], [-2.64, 7.62, 7.14], [-3.48, 0.0, 8.09], [-3.54, 6.13, 8.09], [-0.9, 7.59, 8.09], [-2.64, 4.58, 9.32], [-1.76, -0.0, 10.5], [-4.4, -1.53, 10.5], [-1.76, 6.1, 10.5], [-7.92, 1.53, 11.74], [-2.64, -1.52, 11.74], [-3.52, 0.0, 12.99], [-3.52, 6.1, 12.99], [-0.88, 7.62, 12.99], [-2.64, 4.57, 14.21], [-1.77, 0.0, 15.41], [-4.4, -1.52, 15.41], [-1.76, 6.1, 15.42], [-0.0, 6.1, 16.68], [-2.63, 7.62, 16.66], [-3.52, 0.0, 17.88], [-3.52, 6.08, 17.89], [-0.89, 7.63, 17.94], [-2.63, 4.58, 19.13], [-1.61, -0.02, 20.45], [-4.21, -1.47, 20.26], [-1.7, 6.16, 20.28], [-6.72, -2.95, 33.19], [-5.4, 3.91, 32.77], [-0.12, 8.48, 31.94], [-6.74, -2.96, 30.7], [-5.42, 3.9, 29.98], [-0.13, 8.48, 29.15], [-6.72, -2.95, 28.17], [-5.4, 3.91, 27.28], [-8.03, 3.88, 26.47], [-6.82, -3.14, 25.32], [-5.6, 3.49, 24.8], [-0.75, -0.42, 23.78], [-6.54, 4.62, 22.48], [-4.32, 3.1, 22.55], [-6.72, 1.62, 33.19], [-5.4, -0.66, 32.77], [-0.12, 3.91, 31.94], [-6.74, 1.62, 30.7], [-5.42, -0.67, 29.98], [-0.13, 3.91, 29.15], [-6.72, 1.62, 28.17], [-5.4, -0.66, 27.28], [-0.2, 3.87, 26.49], [-6.54, 1.19, 25.43], [-5.12, -1.09, 24.72], [-7.68, -0.55, 23.84], [-5.64, 0.85, 22.67], [-5.8, -1.88, 22.38], [-2.76, -0.66, 33.19], [-1.44, 6.2, 32.77], [-4.08, 6.19, 31.94], [-2.78, -0.67, 30.7], [-1.46, 6.19, 29.98], [-4.09, 6.19, 29.15], [-2.76, -0.66, 28.17], [-1.44, 6.19, 27.28], [-4.07, 6.14, 26.48], [-2.68, -0.61, 25.47], [-1.26, 6.23, 24.77], [-4.25, 5.55, 23.73], [-2.87, 7.45, 22.66], [-0.08, 6.54, 22.47], [-2.76, 3.91, 33.19], [-1.44, 1.62, 32.77], [-4.08, 1.62, 31.94], [-2.78, 3.9, 30.7], [-1.46, 1.61, 29.98], [-4.09, 1.62, 29.15], [-2.76, 3.91, 28.17], [-1.44, 1.62, 27.28], [-4.04, 1.56, 26.38], [-2.92, 4.0, 25.41], [-1.58, 1.93, 24.72], [-2.96, 0.96, 22.66], [-2.0, 4.46, 22.58], [-0.47, 1.96, 22.42]], "largest_force_eV_per_A": 0.077}, "notes_on_the_results": {"warnings": ["The joined cell has rearranged, moving an atom of Zn in AuZn by 1.7 Å, and another search could end elsewhere.", "The crystals have begun to react or mix, and the values include that. These atoms have lost at least half of their shortest bonds to their own crystal, and are bonded to the other: 1 Zn of AuZn (from Au to Ta).", "Alone, the slab of AuZn has rearranged, moving an atom of Zn by 1.4 Å. Its bare levels are that slab's, and the work is measured against it."]}, "run_times": ["structure search with the learned potential PET-MAD and D3 (137 atoms): 409 s on 16 vCPUs (AMD EPYC).", "r²SCAN+rVV10 relaxation of a slab in our DFT code, 7 runs (56 to 137 atoms): 90 to 717 s each on 16 vCPUs (Intel Xeon).", "r²SCAN+rVV10 single point of a slab in our DFT code, 7 runs (56 to 137 atoms): 100 to 895 s each on 16 vCPUs (Intel Xeon)."]}